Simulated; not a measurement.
{"formula": "Ta4SiC2P", "space_group": "P-6m2", "property": "optical response and colour of a metal", "method": {"name": "r²SCAN", "program": "dft", "known_error": "In our tests on 21 metals, its reflectance near 633 nm missed the measured one by 4 percentage points in the median, but by 19 to 28 in copper, TiN and AuAl₂, and in an earlier test by 38 in VN."}, "notes": ["The spectrum is that of independent particles, without local fields or spin–orbit coupling. The free electrons' damping isn't calculated, but taken as 0.1 eV. The transitions between bands are smeared by 0.1 eV, and their lifetimes, which would smooth peaks and dips, are left out.", "A reflectance is a flat surface's at normal incidence, and the colour is that of its mirror reflection in daylight. They and ε are means over polarisations. The film is free-standing and has that mean ε, and the sunlight is AM1.5G. The sphere is far smaller than the wavelength, and a value for a range is a mean over photon energy.", "The lowest plasmon is taken as the first energy at which ε₁ rises through zero with an ε₂ under 2, or under 5 if that zero is sharp. The strongest peak of energy loss can lie far higher. Over 8 eV ε₁ often grazes zero, so the plasmon can be many eV wide, and another zero could have counted. Its energy hasn't been tested against measurement."], "values": {"unscreened_plasma_energy_of_free_electrons_eV": 4.24, "least_unscreened_plasma_energy_over_polarisations_eV": 4.19, "polarisation_of_plasmon_and_onset": "none, as they are those of the mean ε", "lowest_plasmon_eV": 22.05, "interband_onset_eV": null, "reflectance_percent": {"450 nm": 49, "550 nm": 56, "633 nm": 56, "650 nm": 56}, "permittivity_at_633_nm": {"ε1": 2.2, "ε2": 25}, "interband_ε2": {"0.5 eV": 42, "0.75 eV": 30, "1 eV": 37, "1.25 eV": 36, "1.5 eV": 31, "2 eV": 24, "3 eV": 16, "5 eV": 10}, "colour_CIELAB": {"L*": 79, "a*": 0, "b*": 5, "C*": 5}, "sunlight_absorbed_by_an_opaque_piece_percent": 43, "daylight_through_a_10_nm_film_percent": 20, "width_of_hyperbolic_range_eV": 0.0, "absorption_of_a_small_sphere_in_water_um2_per_um3": {"400 to 700 nm": 13, "700 to 1350 nm": 4.2}, "mean_interband_ε2_from_800_to_2500_nm": 34}, "structure": {"cell": {"a": 3.27, "c": 11.758}, "sites": [["Ta", "2g", 0, 0, 0.3534], ["Ta", "2h", "1/3", "2/3", 0.1556], ["Si", "1a", 0, 0, 0], ["C", "2i", "2/3", "1/3", 0.2534], ["P", "1d", "1/3", "2/3", 0.5]], "relaxed_in": "r²SCAN", "starting_structure": "a calculated one from the Open Quantum Materials Database"}, "ground_state": {"method": "r²SCAN", "program": "dft", "energy_above_hull_meV_per_atom": 45, "magnetic_order": "none"}, "notes_on_the_results": {"notes": ["The free electrons' plasma energy is 4.24 eV (4.2 across c and 4.3 along c). The mean ε₁ first rises through zero at 0.74 eV, but with an ε₂ of 35 that is too damped to count as a plasmon. The lowest zero that is sharp, or has little loss, is the plasmon at 22.05 eV.", "Up to 8 eV, the mean ε₂ of the transitions between bands has a local peak of 39 at 1.1 eV. It is already over 1 at 0.3 eV, the lowest energy that is looked at, so no onset is given. A clear window, in which it stays under 1 just above the plasmon, is looked for only where the plasmon lies under 5 eV.", "At 633 nm, by axis, ε is 7.3 + 24i across c and −8.0 + 27i along c. Depending on the polarisation, it reflects 52% across c and 64% along c, a contrast of 12 points.", "The absorption of a small sphere of it in water has no strong, clear peak between 0.5 and 5 eV, but rises to 48 μm² per μm³ by 5 eV. The sphere's plasmon needs ε₁ near −3.5 and a small ε₂.", "From 1.48 eV to 2.85 eV, ε₁ is negative for one polarisation and positive for another, and that is the widest of several such stretches. But to count as hyperbolic it has to be larger in size than ε₂ in both, and no such range is 0.05 eV wide. Within that stretch it comes nearest at 1.72 eV, where ε is 7.9 + 22i across c and −11 + 34i along c."]}, "run_times": {"this_property": ["r²SCAN single point with independent-particle optics (8 atoms, 676 k-points, 91 bands, k·p interpolation between the k-points): 64 s on 4 vCPUs (AMD EPYC)."]}}